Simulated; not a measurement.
{"formula": "CdCl2", "space_group": "R-3m", "property": "the optical frequencies, with the atoms that move in each", "method": {"name": "lattice dynamics at Γ, starting from the crystal as relaxed in optB86b-vdW", "program": "VASP 6.6.1", "run_in": "optB86b-vdW", "as_run": ["VASP calculated the vibrations at Γ from displacements in optB86b-vdW, for the relaxed crystal."], "in_general": "The harmonic frequencies at the zone centre of the primitive cell are calculated in the ground state's own method and magnetic order, for a metal or an insulator. They leave out the longitudinal shift, anharmonicity and the rest of the zone, so they can't show that a crystal is stable. Against 15 or more crystals' measurements, r²SCAN's and HSE06's highest frequency was typically 2 or 3% off, more if soft. Our DFT code gives the force constants, or VASP the forces on displaced atoms, from which our own scripts take them. The scripts impose the crystal's symmetry and the acoustic sum rule, and find the modes."}, "notes": ["VASP calculated the vibrations at Γ from displacements in optB86b-vdW, for the relaxed crystal."], "values": {"lowest_optical_vibration_at_Γ_in_cm⁻¹": 127, "highest_vibration_at_Γ_without_the_longitudinal_shift_in_cm⁻¹": 224}, "structure": {"cell": {"a": 3.842, "c": 17.514}, "sites": [["Cd", "3a", 0, 0, 0], ["Cl", "6c", 0, 0, 0.2507]], "relaxed_in": "optB86b-vdW", "starting_structure": "a measured one from the Crystallography Open Database"}, "notes_on_the_results": {"notes": ["Optical vibrations at Γ in cm⁻¹, each with the element that has the largest share of its kinetic energy: 127 (×2, 100% Cl), 149 (×2, 61% Cl), 203 (61% Cl), 224 (100% Cl). In a polar crystal these are the transverse frequencies.", "Each element's frequency in cm⁻¹, if one of its atoms moved in every primitive cell, all in step, with the other atoms held, as a root mean square over sites and directions: Cd 105 and Cl 150. That leaves out the forces between an atom and its own copies, the nearest 3.8 Å away, so an atom that moved alone could be far faster. The root mean square of all the frequencies at Γ, with the three acoustic ones as zero, is 137 cm⁻¹."]}, "run_times": {"this_calculation": ["VASP, optB86b-vdW forces in one displaced cell for Γ phonons, 3 runs (3 atoms, 196 k-points): 35 to 53 s each on 16 vCPUs, summing to 2.1 min."]}}